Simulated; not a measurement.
{"series": "Al(CH3CH(CH2)CH3)(CH2CHCH2)* → Al(CH3CH(CH2)CH3)* + CH2CHCH2* (CH3CH(CH2)CH3 is isobutyl, C4H9), on the clean faces of conductors", "what_changes": "the face", "about": "These values are gathered from the members' own records, and the series may have further members that aren't given here. A pair of members is compared in the methods that have both. The methods disagree on it if two put it in opposite orders, each by more than any stated margin, and it's otherwise too close to tell if one is within that margin. Signs are counted likewise. A percentage is null where the mean size is within the margin. Agreement between methods doesn't show that they're right.", "quantities": [{"quantity": "the reaction's energy, in eV", "methods_and_checks": ["Plane-wave PAW DFT. rev-vdW-DF2 made the structures and vibrations, from starts that learned potentials proposed, and r²SCAN+rVV10, optB88-vdW and RPBE are single points on those structures. optB88-vdW is close kin to rev-vdW-DF2, so their agreement shows little, and RPBE has no dispersion, so it binds large fragments too weakly. A star marks what is adsorbed. Each fragment is alone in its cell on a clean face, where a film that grows is crowded and rough. Energies are electronic, with no zero-point energy unless they say so. Against 9 binding energies of H, O and small molecules on Ru, Rh and Ir, derived from measurements, the mean absolute error was 0.33 eV (29% of the mean size) in rev-vdW-DF2, 0.49 (43%) in r²SCAN+rVV10, 0.33 (29%) in optB88-vdW and 0.29 (25%) in RPBE. In rev-vdW-DF2, all of them were too strong. RPBE's error is mostly that of NH₃ and two alkanes, which it binds too weakly or not at all. In rev-vdW-DF2, 7 differences between them of over 0.2 eV (0.61 on average) were 25% off, and 100% had the right sign. So rev-vdW-DF2 missed our pass mark (0.2 eV and 25%, with differences under 50% off and 85% right in sign). Trends between faces are barely tested. No measured case had a halogen, a precursor or a large ligand, or was on Mo or a compound. In all 26 whole reactions that were checked against tabulated enthalpies (of metal halides, carbonyls and RuO₄), all four methods put the way from the gaseous precursor to the film too far uphill, by a mean 1.6 to 1.9 eV a molecule (47% to 57% of the mean size). Their spread doesn't show this error, and how it's shared among the steps is unknown."], "members": [{"member": "CoAl(110)", "rev-vdW-DF2": -0.22, "r²SCAN+rVV10": -0.19, "optB88-vdW": -0.22, "RPBE": -0.3}, {"member": "IrAl(110)", "rev-vdW-DF2": -0.52, "r²SCAN+rVV10": -0.55, "optB88-vdW": -0.47, "RPBE": -0.72}, {"member": "NiAl(100)", "rev-vdW-DF2": -0.78, "r²SCAN+rVV10": -0.75, "optB88-vdW": -0.82, "RPBE": -0.97}, {"member": "NiAl(110)", "rev-vdW-DF2": 0.07, "r²SCAN+rVV10": -0.04, "optB88-vdW": 0.17, "RPBE": 0.01}, {"member": "Ni₂Al₃(10-11)", "rev-vdW-DF2": -0.64, "r²SCAN+rVV10": -0.59, "optB88-vdW": -0.69, "RPBE": -0.76}, {"member": "RhAl(110)", "rev-vdW-DF2": -0.42, "r²SCAN+rVV10": -0.48, "optB88-vdW": -0.31, "RPBE": -0.49}], "agreement": {"margin": 0.05, "all methods but RPBE": {"on_each_member's_sign": {"agree": 5, "disagree": 0, "too_close_to_tell": 1}, "on_each_pair's_order": {"agree": 14, "disagree": 0, "too_close_to_tell": 1}}, "all methods": {"on_each_member's_sign": {"agree": 5, "disagree": 0, "too_close_to_tell": 1}, "on_each_pair's_order": {"agree": 14, "disagree": 0, "too_close_to_tell": 1}}, "r²SCAN+rVV10 against rev-vdW-DF2": {"on_each_member's_sign": {"agree": 5, "disagree": 0, "too_close_to_tell": 1}, "on_each_pair's_order": {"agree": 14, "disagree": 0, "too_close_to_tell": 1}, "mean_difference": -0.015, "mean_absolute_difference_as_percent_of_the_mean_size": 11.7, "mean_absolute_difference_in_changes_between_members_as_percent_of_their_mean_size": 20.1}, "optB88-vdW against rev-vdW-DF2": {"on_each_member's_sign": {"agree": 6, "disagree": 0}, "on_each_pair's_order": {"agree": 15, "disagree": 0}, "mean_difference": 0.0283, "mean_absolute_difference_as_percent_of_the_mean_size": 13.2, "mean_absolute_difference_in_changes_between_members_as_percent_of_their_mean_size": 22.6}, "RPBE against rev-vdW-DF2": {"on_each_member's_sign": {"agree": 5, "disagree": 0, "too_close_to_tell": 1}, "on_each_pair's_order": {"agree": 14, "disagree": 0, "too_close_to_tell": 1}, "mean_difference": -0.12, "mean_absolute_difference_as_percent_of_the_mean_size": 27.2, "mean_absolute_difference_in_changes_between_members_as_percent_of_their_mean_size": 19.6}}}, {"quantity": "the barrier, as the rise from the reactants to the highest of them, the top and the products, in eV", "methods_and_checks": ["Plane-wave PAW DFT. rev-vdW-DF2 made the structures and vibrations, from starts that learned potentials proposed, and r²SCAN+rVV10, optB88-vdW and RPBE are single points on those structures. optB88-vdW is close kin to rev-vdW-DF2, so their agreement shows little, and RPBE has no dispersion, so it binds large fragments too weakly. A star marks what is adsorbed. Each fragment is alone in its cell on a clean face, where a film that grows is crowded and rough. Energies are electronic, with no zero-point energy unless they say so. Against 15 barriers of small molecules on Ru, Rh, Ir and NiAl, derived from measurements (three are those of functionals that match molecular beams, one of them RPBE), the mean absolute error was 0.41 eV (46% of the mean size) in rev-vdW-DF2, 0.50 (55%) in r²SCAN+rVV10, 0.35 (39%) in optB88-vdW and 0.16 (18%) in RPBE. On average rev-vdW-DF2 put the 7 from the gas 0.56 eV (77%) too low, the 5 splittings on the surface 0.29 eV (31%) too low and the 3 recombinations 0.28 eV (22%) too high. In rev-vdW-DF2, 29 differences between them of over 0.2 eV (0.87 on average) were 58% off, and 86% had the right sign. So rev-vdW-DF2 missed our pass mark (0.2 eV and 25%, with differences under 50% off and 85% right in sign). RPBE met it. Trends between faces are barely tested. No measured case had a halogen, a precursor or a large ligand, or was on Mo or a silicide. In all 26 whole reactions that were checked against tabulated enthalpies (of metal halides, carbonyls and RuO₄), all four methods put the way from the gaseous precursor to the film too far uphill, by a mean 1.6 to 1.9 eV a molecule (47% to 57% of the mean size). Their spread doesn't show this error, and how it's shared among the steps is unknown."], "members": [{"member": "CoAl(110)", "rev-vdW-DF2": 0.18, "r²SCAN+rVV10": 0.24, "optB88-vdW": 0.15, "RPBE": 0.19}, {"member": "IrAl(110)", "rev-vdW-DF2": 0.28, "r²SCAN+rVV10": 0.25, "optB88-vdW": 0.29, "RPBE": 0.27}, {"member": "NiAl(100)", "r²SCAN+rVV10": 0.64, "optB88-vdW": 0.52, "RPBE": 0.48}, {"member": "NiAl(110)", "note": "In DFT a rough band between a minimum of the reactants and one of the products showed no saddle above both, so the top is the highest minimum on it.", "rev-vdW-DF2": 0.28, "r²SCAN+rVV10": 0.11, "optB88-vdW": 0.44, "RPBE": 0.38}, {"member": "Ni₂Al₃(10-11)", "note": "On a rigid slab the saddle has no imaginary mode, so its lowest one is left out of the rates. ", "rev-vdW-DF2": 0.1, "r²SCAN+rVV10": 0.21, "optB88-vdW": 0.06, "RPBE": 0.02}, {"member": "RhAl(110)", "rev-vdW-DF2": 0.19, "r²SCAN+rVV10": 0.13, "optB88-vdW": 0.26, "RPBE": 0.29}]}]}